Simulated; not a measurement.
{"formula": "K2HfF6", "space_group": "C2/c", "property": "large polarons", "method": {"name": "r²SCAN, by Fröhlich's model and Feynman's solution of it, from the band masses, the Born charges and the vibrations at Γ", "program": "dft", "known_error": "In our tests on six simple semiconductors and halides, the electrons' coupling lay within 20% of the value that follows from measurements in five (listed by Devreese, arXiv:cond-mat/0004497) and was half of it in CuCl (whose measured phonon we took from memory), and holes, edges of d or f bands and compounds of Pb, Bi or Po weren't tested."}, "notes": ["Spin–orbit coupling is left out. Where an edge is made of the levels of Hf, other than s levels, it can change that carrier's mass severalfold, and the other values change with the mass.", "Masses are in electron masses, at the polar phonons' energy from each band edge, and α is the Fröhlich coupling. The model leaves out short-range forces, which can trap a carrier whatever its α.", "Here k is in the reciprocal vectors of the cell that is given.", "The remaining notes are on the crystal's structure and ground state.", "The gap of a halide in r²SCAN is typically 25 to 35% too narrow, by our tests."], "structure": {"cell": {"a": 6.552, "b": 11.387, "c": 6.87, "beta": 90.95}, "sites": [["K", "8f", 0.021, 0.1561, 0.0024], ["Hf", "4e", 0, 0.4516, 0.25], ["F", "8f", 0.0337, 0.4011, 0.954], ["F", "8f", 0.1899, 0.3062, 0.2766], ["F", "8f", 0.2095, 0.0132, 0.2801]], "relaxed_in": "r²SCAN", "starting_structure": "a calculated one from the Materials Project"}, "values": {"electron_frohlich_coupling": 12.0, "electron_polaron_binding_meV": null, "electron_polaron_mass_m_e": null, "hole_frohlich_coupling": null, "hole_polaron_binding_meV": null, "hole_polaron_mass_m_e": null, "mean_longitudinal_polar_phonon_meV": 42}, "ground_state": {"method": "r²SCAN", "program": "dft", "energy_above_hull_meV_per_atom": 0, "magnetic_order": "none"}, "notes_on_the_results": {"notes": ["ε∞ is 2.22 and ε₀ is 7.75, and 1/ε∞ − 1/ε₀, as a mean over directions, is 0.319. The longitudinal polar modes that screen most lie between 21 and 63 meV. One mean stands for them only roughly.", "Electrons, at Γ: the conductivity mass is 3.6, and α uses ⟨√m⟩² = 4.0. Summed over the polar modes, α is 12.03, and with a mean phonon of 41 meV the length √(ħ/2mω) is 4.8 Å. The polaron is bound by 752 meV, and its mass is 1700. With the band's anisotropy, the coupling is taken to add to the polaron's mass as α = 13.36 would in a round band. By direction and band, the masses run from about 2.1 to 6.4 or more, so one mass stands for them only roughly. The polaron's binding and mass count as no value, since so strongly coupled a carrier may well trap itself and hop, which a large polaron's model doesn't describe.", "Holes, at a point near k = (0.04, 1, −0.25): their bands are flat in some direction, so they have no mass, and the model doesn't apply."]}, "run_times": {"this_property": ["r²SCAN DFPT Γ-point phonons, permittivity and Born charges with their ground state (18 atoms, 36 k-points, further k-points of its own for the field's response): 24 s on 16 vCPUs (AMD EPYC).", "r²SCAN single point with band energies, 2 runs (18 atoms, 36 k-points): 12 s (bands at 105 k-points) and 15 s (bands at 197 k-points) on 16 vCPUs (AMD EPYC).", "r²SCAN single point with band energies (18 atoms, 36 k-points, bands at 1 k-point): 10 s on 4 vCPUs (AMD EPYC).", "Together these used 14 vCPU-minutes."]}}